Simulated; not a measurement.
{"formula": "Ru2TiSn", "space_group": "Fm-3m", "property": "relaxed structure and ground state", "method": {"name": "B3LYP", "program": "dft", "in_general": "The crystal is relaxed with density functional theory in a plane-wave PAW code, using B3LYP, a hybrid functional that was fitted to molecules, with a fifth of exact exchange, with spin. DFT starts from a learned potential's guess (PET-MAD or PET-OMat) where that lies near the starting structure, and from the starting structure too where the guess goes far. A few collinear magnetic orders are tried wherever a moment survives, and the relaxation keeps the starting symmetry unless such an order lowers it. All this is at 0 K, for perfectly ordered crystals, without zero-point energy, spin–orbit coupling, a Hubbard U or long-range dispersion forces. Here r²SCAN relaxes each crystal first and searches its magnetic orders. B3LYP then relaxes it again on a coarser k-mesh, and its energy is corrected to the usual mesh by the change that r²SCAN shows between the two. In HSE06, where we tested it, that leaves an error of about 2 meV per atom in an insulator, and up to 20 in a metal. Where both functionals give a crystal no moments and a gap of over 0.15 eV, and r²SCAN shows that the coarser mesh displaces its structure, that is corrected in the same way."}, "structure": {"cell": {"a": 6.302}, "sites": [["Ru", "8c", 0.25, 0.25, 0.25], ["Ti", "4a", 0, 0, 0], ["Sn", "4b", 0.5, 0.5, 0.5]], "relaxed_in": "B3LYP", "starting_structure": "a calculated one from the Materials Cloud three-dimensional crystals database, as copied in the data set Massive Atomic Diversity", "before_relaxation": {"space_group": "Fm-3m", "cell": {"a": 6.216}, "sites": [["Ru", "8c", 0.25, 0.25, 0.25], ["Ti", "4a", 0, 0, 0], ["Sn", "4b", 0.5, 0.5, 0.5]]}}, "values": {"volume_Å3_per_atom": 15.64, "density_g_per_cm3": 9.78, "band_gap_eV": 0.96, "least_direct_gap_eV": 0.96, "magnetic_order": "none"}, "notes_on_the_results": {"notes": ["Relaxed Ru₂TiSn: space group Fm-3m, 4 atoms in the primitive cell, 15.64 Å³ per atom, 9.78 g/cm³", "Neighbours: Ru has 4 Ti at 2.73 Å, 4 Sn at 2.73 Å and 6 Ru at 3.15 Å. Ti has 8 Ru at 2.73 Å and 6 Sn at 3.15 Å. Sn has 8 Ru at 2.73 Å and 6 Ti at 3.15 Å.", "Formation energy: −0.730 eV per atom, from hcp Ru (space group P6_3/mmc), hcp Ti (space group P6_3/mmc) and grey Sn (space group Fd-3m).", "Magnetism: no moments. No lower state with moments came from a search in r²SCAN, or from a start with high spins in B3LYP.", "r²SCAN had relaxed the crystal to 15.27 Å³ per atom.", "Band gap (B3LYP): 0.96 eV, direct, at Γ. The conduction bands are as low at X, to within 0.01 eV. On this structure r²SCAN's gap is 0.14 eV, and its least direct gap is 0.22 eV."]}, "run_times": {"this_calculation": ["r²SCAN single point, 7 runs (4 atoms): from 3 s (5×5×5 k-mesh, spin-polarised) to 5 s (9×9×9 k-mesh) on 4 vCPUs, summing to 26 s.", "r²SCAN relaxation (4 atoms, 7×7×7 k-mesh, 4 steps): 4 s on 4 vCPUs (AMD EPYC 9R45).", "B3LYP single point, 3 runs (4 atoms): from 5 s (6×6×6 k-mesh) to 8 s (5×5×5 k-mesh, spin-polarised) on 16 vCPUs, summing to 20 s.", "B3LYP single point (4 atoms, 5×5×5 k-mesh, spin-polarised): 22 s on 16 vCPUs (AMD EPYC).", "B3LYP relaxation (4 atoms, 5×5×5 k-mesh, 4 steps): 18 s on 16 vCPUs (AMD EPYC).", "r²SCAN single point with band energies, 4 runs (4 atoms, 7×7×7 k-mesh): from 4 s (bands at 6 k-points) to 5 s (bands at 73 k-points) on 4 vCPUs (Intel Xeon), summing to 17 s.", "B3LYP single point with band energies (4 atoms, 6×6×6 k-mesh, bands at 2 k-points): 10 s on 16 vCPUs (AMD EPYC).", "Together these used 22 vCPU-minutes."]}}